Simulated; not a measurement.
{"formula": "MgHf2O5", "space_group": "Cmcm", "property": "band gap's change with temperature", "method": {"name": "the non-adiabatic theory of Allen, Heine and Cardona, with r²SCAN's electrons and harmonic phonons from displaced atoms in a supercell, and a learned potential's thermal expansion", "program": "VASP 6.6.1, with our DFT code for the Born charges, the electronic permittivity and the expansion's effect on the gap; UPET 0.3.1 for the learned potentials; phonopy 4.13.0 to test the phonons; and our own scripts for the force constants, the longest polar waves, Fröhlich's estimate and the expansion", "known_error": "In our tests on tetrahedral group IV, III–V and II–VI semiconductors, 12 slopes near 300 K were typically 12% off measurement, mostly too gentle, and 15 zero-point shifts 40% off (most against the values in Miglio et al., arXiv:2011.12765), mostly too large in size, but other crystals may err far more: in LiH the method missed nearly all of the gap's measured fall from 0 to 300 K."}, "notes": ["Each shift, and each change of the cell, is from the static crystal, whose atoms are at rest. A band edge's shift is positive upward in energy. The edges' wave vectors are the ground state's, and a real or warm crystal may order its valleys otherwise. Excitons, spin–orbit coupling and the phonons' anharmonicity are left out.", "The thermal expansion is by the quasi-harmonic approximation to first order, in the learned potential PET-OMAD, on a structure that the potential relaxed and DFT didn't. Its strains are put on the cell that is given, and DFT gives their effect on the gap.", "Such potentials' expansions are typically 10 to 20% off measurement, and sometimes far more, and they often err on which axis expands more.", "The phonons were calculated in one supercell, of 80 atoms and with one wave vector for its electrons, and interpolated to a mesh of 18×18×8, with a correction for longer polar waves.", "A broadening of the levels by 20 meV leaves the polar phonons' part of the slope unsure by about 20%, and usually too steep.", "With Hf, spin–orbit coupling can change an edge and its shift.", "Fröhlich's binding, αħω, is what the field of the polar phonons alone would give a carrier at its band edge, and is only for comparison. Its mass is the square of the mean of √m over directions and over the edge's bands, a polar phonon's energy from the edge.", "The gap at 300 K is the ground state's gap without spin–orbit coupling plus the shift, so it has that gap's error.", "The remaining notes are on the crystal's structure and ground state.", "The gap in r²SCAN is typically 20 to 30% too narrow, by our tests."], "values": {"slope_at_300_K_meV_per_K": -0.96, "zero_point_shift_meV": -543, "shift_at_300_K_meV": -704, "change_from_0_to_300_K_meV": -161, "band_gap_at_300_K_in_r²SCAN_eV": 4.71, "by_vibrations_at_a_fixed_lattice": {"slope_at_300_K_meV_per_K": -0.88, "zero_point_shift_meV": -516, "shift_at_300_K_meV": -662}, "by_thermal_expansion": {"slope_at_300_K_meV_per_K": -0.09, "zero_point_shift_meV": -27, "shift_at_300_K_meV": -42}, "valence_edge_at_a_fixed_lattice": {"at": "Γ", "slope_at_300_K_meV_per_K": 0.41, "zero_point_shift_meV": 293, "shift_at_300_K_meV": 360}, "conduction_edge_at_a_fixed_lattice": {"at": "Γ", "slope_at_300_K_meV_per_K": -0.47, "zero_point_shift_meV": -223, "shift_at_300_K_meV": -302}, "frohlich_coupling": {"hole": 3.5, "electron": 1.9}, "frohlich_binding_meV": {"hole": 281, "electron": 147}, "frohlich_mass_m_e": {"hole": 2.0, "electron": 0.53}, "mean_electronic_permittivity": 3.6, "mean_static_permittivity": 11.4, "mean_polar_phonon_meV": 79, "mean_phonon_meV": 45, "rms_displacement_along_one_axis_pm": {"O": {"0 K": 5.5, "300 K": 8.1}, "Mg": {"0 K": 5.1, "300 K": 7.7}, "Hf": {"0 K": 2.7, "300 K": 5.7}}, "volume_change_in_a_learned_potential_percent": {"0 K": 0.6, "300 K": 0.7}, "axes_change_at_300_K_in_a_learned_potential_percent": {"a": 0.16, "b": 0.43, "c": 0.11}}, "structure": {"cell": {"a": 3.953, "b": 10.297, "c": 10.407}, "sites": [["Mg", "4c", 0, 0.1854, 0.25], ["Hf", "8f", 0, 0.1369, 0.5684], ["O", "4c", 0, 0.7717, 0.25], ["O", "8f", 0, 0.0491, 0.1136], ["O", "8f", 0, 0.3063, 0.0672]], "relaxed_in": "r²SCAN", "starting_structure": "a guess, made by putting other elements into another crystal's structure, and relaxing or resizing it with learned potentials"}, "ground_state": {"method": "r²SCAN", "program": "our DFT code", "energy_above_hull_meV_per_atom": 42, "band_gap_eV": 5.42, "band_gap_with_spin_orbit_eV": 5.41, "magnetic_order": "none"}, "notes_on_the_results": {"notes": ["A second learned potential, PET-MAD, gives its own expansion, likewise of a structure that it relaxed, which moves the gap by −17 meV at 0 K and −22 meV at 300 K, with a slope of −0.036 meV/K.", "Halving that mesh moves the shifts at 0 and 300 K by 20 and 18 meV, and the slope by 0.01 meV/K.", "In VASP's runs for the vibrations, the gap between the wave vectors of the ground state's edges is 5.45 eV before any shift."]}, "run_times": {"this_property": ["Our DFT code, r²SCAN single point, 8 runs (16 atoms): from 10 s (48 k-points) to 21 s (180 k-points) on 4 vCPUs (AMD EPYC), summing to 2.1 min.", "Our DFT code, r²SCAN DFPT permittivity and Born charges with their ground state (16 atoms, 48 k-points, further k-points of its own for the field's response): 12 s on 16 vCPUs (AMD EPYC).", "The learned potential PET-OMAD, relaxation, and quasi-harmonic phonons in supercells (16-atom unit cell): 4.6 min on 4 vCPUs (AMD EPYC).", "Our DFT code, r²SCAN single point with band energies, 7 runs (16 atoms, 48 k-points, bands at 31 k-points): 12 to 17 s each on 4 vCPUs (AMD EPYC), summing to 1.8 min.", "The learned potential PET-MAD, relaxation, and quasi-harmonic phonons in supercells (16-atom unit cell): 4.2 min on 4 vCPUs (AMD EPYC).", "Our DFT code, r²SCAN single point with band energies, 3 runs (16 atoms, 48 k-points, bands at 4 k-points): 7 to 11 s each on 4 vCPUs (AMD EPYC), summing to 26 s."]}}